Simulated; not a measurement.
{"formula": "Li2SrGeS4", "space_group": "I-42m", "property": "Bader charges", "method": {"name": "r²SCAN, with Bader's analysis of the density", "program": "our DFT code", "known_error": "In our tests on over 100 crystals, our DFT code's and VASP's mean charges of an element differed by 0.01 e in the median, and by about 0.3 e at most, in perchlorates, where our DFT code's match a calculation with all the electrons."}, "notes": ["A Bader charge is not an oxidation state: in a salt it's usually smaller, and in an alloy it also counts how the atoms share the space.", "Our own script averages the atoms' charges, and gives any maximum of the density on a bond between two like atoms of a non-metal or metalloid to those atoms.", "The remaining notes are on the crystal's structure and ground state.", "The gap in r²SCAN is typically 20 to 30% too narrow, by our tests."], "structure": {"cell": {"a": 6.56, "c": 7.822}, "sites": [["Li", "4d", 0, 0.5, 0.25], ["Sr", "2a", 0, 0, 0], ["Ge", "2b", 0, 0, 0.5], ["S", "8i", 0.1959, 0.1959, 0.3379]], "relaxed_in": "r²SCAN", "starting_structure": "a measured one from the Crystallography Open Database"}, "values": {"mean_charges_e": {"Li": 0.89, "Sr": 1.58, "Ge": 1.46, "S": -1.2}, "mean_basin_volumes_Å3": {"Li": 3.9, "Sr": 19.2, "Ge": 12.1, "S": 32.3}}, "ground_state": {"method": "r²SCAN", "program": "our DFT code", "energy_above_hull_meV_per_atom": 0, "magnetic_order": "none"}, "run_times": {"this_property": ["Our DFT code, r²SCAN single point with Bader charges (8 atoms, 6×6×6 k-mesh): 9 s on 4 vCPUs (AMD EPYC)."]}}